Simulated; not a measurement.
{"formula": "Bi3SeS3", "space_group": "P2_1/m", "property": "relaxed structure and formation energy", "method": {"name": "r²SCAN+rVV10", "program": "dft", "known_error": "On compounds with a large volume per atom in our tests, it missed measured formation enthalpies by 0.06 eV per atom and volumes by 1.7% on average. Its competing phases and elements may have used one too. Put on one zero, their energies agreed within 0.13 meV per atom in nine of ten, but about one magnetic run in fifty ended in another state."}, "notes": ["DFT took every step of the relaxation. No distortion of lower symmetry was looked for, except any that an order of spins or orbitals brings, so the crystal may be unstable against one.", "The values with spin–orbit coupling rest on a further run, with no atom moved. All the others leave it out. In our tests on four compounds of Pb, formation energies lay 0.12 eV per atom below measured enthalpies on average without the coupling, and 0.03 below with it.", "The hull is built from a list of measured and predicted phases of these elements, in the same method. Most of those were relaxed by a learned potential and then loosely by DFT, which in a few left the potential's cell as it was.", "Without spin–orbit coupling, which lowers free atoms of Tl, Pb, Bi and Po, the cohesive energy is too high.", "The states at the Fermi level are averaged over about 0.1 eV.", "A label such as Bi1 counts that element's sites, in the structure's order.", "The formation energy is relative to rhombohedral Bi, trigonal Se and orthorhombic S₈.", "Our list of phases has no other structure of this formula, so none was compared."], "caution": "Some of these results are doubtful; see the notes after them.", "structure": {"cell": {"a": 8.922, "b": 3.893, "c": 11.351, "beta": 89.04}, "sites": [["Bi", "2e", 0.114, 0.25, 0.1417], ["Bi", "2e", 0.6402, 0.25, 0.1425], ["Bi", "2e", 0.6557, 0.25, 0.6092], ["Se", "2e", 0.6222, 0.25, 0.8742], ["S", "2e", 0.1235, 0.25, 0.8714], ["S", "2e", 0.1296, 0.25, 0.3771], ["S", "2e", 0.5877, 0.25, 0.3742]], "relaxed_in": "r²SCAN+rVV10", "before_relaxation": {"source": "a calculated one from the Alexandria database", "space_group": "P2_1/m", "cell": {"a": 9.086, "b": 3.93, "c": 11.509, "beta": 90.21}, "sites": [["Bi", "2e", 0.1151, 0.25, 0.1372], ["Bi", "2e", 0.6405, 0.25, 0.1451], ["Bi", "2e", 0.6521, 0.25, 0.6132], ["Se", "2e", 0.6242, 0.25, 0.8752], ["S", "2e", 0.1279, 0.25, 0.8722], ["S", "2e", 0.1365, 0.25, 0.3708], ["S", "2e", 0.5849, 0.25, 0.3747]]}}, "values": {"formation_energy_eV_per_atom": -0.306, "energy_above_hull_meV_per_atom": 123, "cohesive_energy_eV_per_atom": 3.1, "band_gap_eV": 0.0, "states_at_fermi_level_per_eV_per_atom": 0.27, "unenhanced_sommerfeld_coefficient_mJ_per_K2_per_mol_of_atoms": 0.63, "density_g_per_cm3": 6.76, "volume_Å3_per_atom": 28.15, "magnetic_order": "none", "formation_energy_with_spin_orbit_eV_per_atom": -0.228, "band_gap_with_spin_orbit_eV": 0.0, "states_at_fermi_level_with_spin_orbit_per_eV_per_atom": 0.33, "dimensions_of_bonding": 3, "is_polar": false, "nearest_neighbours_Å": {"Bi–S": 2.66, "Bi–Se": 3.02}, "neighbours": {"Bi1": "4 S (1 at 2.68, 2 at 2.88 and 1 at 3.07 Å) and 2 Se at 3.06 Å [BiS₄Se₂ octahedron, uneven bonds, angles 79 to 98°]", "Bi2": "3 S (1 at 2.66 and 2 at 2.87 Å) and 3 Se at 3.05 Å [BiS₃Se₃ octahedron, angles 79 to 100°]", "Bi3": "5 S (2 at 2.74, 1 at 2.75 and 2 at 2.92 Å) and 1 Se at 3.02 Å [BiS₅Se octahedron, angles 83 to 103°]", "Se": "6 Bi (1 at 3.02, 3 at 3.05 and 2 at 3.06 Å)", "S1": "5 Bi (2 at 2.87, 2 at 2.88 and 1 at 3.07 Å)", "S2": "3 Bi (1 at 2.68 and 2 at 2.74 Å)", "S3": "4 Bi (1 at 2.66, 1 at 2.75 and 2 at 2.92 Å)"}, "shortest_distances_of_other_pairs_Å": {"Bi–Bi": 3.89}, "lowest_mixture_of_other_formulas": [{"formula": "Bi2S3", "space_group": "Pnma", "share_of_atoms": 0.595, "formation_energy_eV_per_atom": -0.454, "structure_is_from": "the Materials Project"}, {"formula": "Bi2Se2S", "space_group": "R-3m", "share_of_atoms": 0.357, "formation_energy_eV_per_atom": -0.445, "structure_is_by_analogy": true}, {"formula": "Bi", "share_of_atoms": 0.048}], "energy_above_that_mixture_meV_per_atom": 123, "lower_form_from_a_second_start": {"space_group": "P2_1/m", "cell": {"a": 7.505, "b": 4.499, "c": 11.191, "beta": 80.33}, "sites": [["Bi", "2e", 0.0764, 0.25, 0.1407], ["Bi", "2e", 0.6065, 0.25, 0.145], ["Bi", "2e", 0.7356, 0.25, 0.5703], ["Se", "2e", 0.6593, 0.25, 0.8581], ["S", "2e", 0.1563, 0.25, 0.8695], ["S", "2e", 0.0423, 0.25, 0.3829], ["S", "2e", 0.5192, 0.25, 0.3826]]}}, "notes_on_the_results": {"notes": ["Through its 2 Se and 4 S, Bi1 shares edges with 10 Bi, and corners with 4 Bi (Bi–S/Se–Bi 173 to 174°). Through its 3 Se and 3 S, Bi2 shares edges with 10 Bi, and corners with 6 Bi (Bi–S/Se–Bi 157 to 174°). Through its 1 Se and 5 S, Bi3 shares edges with 8 Bi, and corners with 2 Bi (Bi–S/Se–Bi 157 to 171°).", "Started from a learned potential's guess instead, DFT relaxes the crystal into another form, with space group P2_1/m and 26.60 Å³ per atom, which is 33 meV per atom lower, and which the energy above the hull doesn't count.", "Neighbours in that form: Bi1 has 4 S (1 at 2.68, 2 at 2.86 and 1 at 2.99 Å) and 2 Se at 3.00 Å [BiS₄Se₂ octahedron, uneven bonds, angles 80 to 104°]. Bi2 has 3 S (1 at 2.63 and 2 at 2.86 Å) and 3 Se (2 at 3.01 and 1 at 3.17 Å) [BiS₃Se₃ octahedron, angles 80 to 104°]. Bi3 has 6 S at 2.84 to 2.94 Å and 1 Se at 3.17 Å. Se has 6 Bi (2 at 3.00, 2 at 3.01 and 2 at 3.17 Å). S1 has 5 Bi (4 at 2.86 and 1 at 2.99 Å). S2 and S3 have 4 Bi at 2.63 to 2.94 Å. The shortest Bi–Bi distance is 3.52 Å.", "The other values and the later notes are of the crystal, and not of that form.", "No moments survive from a start with parallel spins.", "Its electrons could fill whole bands, but these overlap the next by at least 1.94 eV."]}, "run_times": {"relaxation_and_ground_state": ["The learned potential PET-MAD, first guess at the structure, which DFT may not use (14 atoms): 13 s on 4 vCPUs (AMD EPYC).", "r²SCAN+rVV10 single point, 8 runs (14 atoms): from 12 s (80 k-points, light settings) to 75 s (252 k-points) on 4 vCPUs, summing to 4.0 min.", "r²SCAN+rVV10 relaxation, 3 runs (14 atoms): from 28 s (48 k-points, 6 steps) to 2.1 min (120 k-points, 12 steps) on 4 vCPUs (Intel Xeon), summing to 3.5 min.", "r²SCAN+rVV10 relaxation, 2 runs (14 atoms): 22 s (100 k-points, 7 steps) and 37 s (252 k-points, 6 steps) on 16 vCPUs (Intel Xeon).", "r²SCAN+rVV10 single point with band energies (14 atoms, 120 k-points, bands at 180 k-points): 78 s on 4 vCPUs (Intel Xeon Platinum 8375C).", "r²SCAN+rVV10 single point with density of states (14 atoms, 48 k-points, 384-point k-mesh for the density of states): 3 s on one H100 GPU.", "r²SCAN+rVV10+SOC single point with density of states (14 atoms, 48 k-points, 384-point k-mesh for the density of states): 4 s on one H100 GPU.", "Together these used 52 vCPU-minutes and 7 s of an H100."]}}